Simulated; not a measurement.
{"formula": "Rb3Y2ZrS6", "space_group": "C2/m", "property": "plasma frequency and Fermi velocity", "method": {"name": "r²SCAN+rVV10", "program": "The DFT code and BoltzTraP2 26.3.1", "known_error": "In our tests on 28 metals, its plasma frequencies missed the measured ones by 13% in the median and were mostly too high, most of all in the magnets Fe and FeSn, at 1.7 and 2.6 times the measured."}, "notes": ["BoltzTraP2 interpolated the bands from 546 irreducible k-points. The sums over the Fermi surface are at 300 K, without spin–orbit coupling. The plasma frequency is Drude's, unscreened. All electrons are taken to have one mean free path λ, which isn't calculated. Correlations that make electrons heavier are left out."], "values": {"plasma_frequency_eV": 1.97, "rms_fermi_velocity_1e5_m_per_s": 3.1, "resistivity_times_mean_free_path_1e-16_ohm_m2": 41.8, "lowest_plasma_frequency_eV": 1.26, "highest_plasma_frequency_eV": 2.25, "resistivity_times_mean_free_path_along_best_axis_1e-16_ohm_m2": 32.6, "resistivity_times_mean_free_path_along_worst_axis_1e-16_ohm_m2": 88.4}, "structure": {"cell": {"a": 6.83, "b": 11.835, "c": 7.961, "beta": 106.66}, "sites": [["Rb", "2a", 0, 0, 0], ["Rb", "4g", 0, 0.33, 0], ["Y", "4h", 0, 0.1662, 0.5], ["Zr", "2d", 0, 0.5, 0.5], ["S", "4i", 0.2448, 0, 0.6948], ["S", "8j", 0.2242, 0.34, 0.6931]], "relaxed_in": "r²SCAN+rVV10", "starting_structure": "a calculated one from the Alexandria database"}, "ground_state": {"method": "r²SCAN+rVV10", "program": "dft", "energy_above_hull_meV_per_atom": 39, "magnetic_order": "none"}, "notes_on_the_results": {"notes": ["The plasma frequency is 2.25 eV at 3° from a, 2.24 along b and 1.26 at 3° from the normal to the ab plane, with a root mean square of 1.97. On their own k-mesh, these sums have 0.40 states per eV and atom at the Fermi level.", "The resistivity times λ is 32.6 × 10⁻¹⁶ Ω m² at 4° from a, 33.6 along b and 88.4 at 4° from the normal to the ab plane, with a harmonic mean of 41.8.", "The remaining notes are on the crystal's structure and ground state.", "The ground state's Fermi level lies about 0.4 eV above a gap of about 2.2 eV, with 1 electron between them for every 12 atoms."]}, "run_times": {"this_property": ["r²SCAN+rVV10 single point with band energies, 5 runs (12 atoms, 180 k-points): from 10 s (bands at 77 k-points) to 36 s (bands at 320 k-points) on 16 vCPUs, summing to 1.9 min.", "BoltzTraP2, band interpolation and Boltzmann transport, 3 runs (12 atoms, 3 bands): from 2 s (77 irreducible k-points) to 3 s (546 irreducible k-points) on 4 vCPUs (AMD EPYC), summing to 7 s.", "Together these used 31 vCPU-minutes."]}}